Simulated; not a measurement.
{"formula": "Pb2ZrTiO6", "space_group": "R3m", "property": "a dopant's or impurity's charge states, levels and formation energy", "of": {"defect": "Sc on Zr's site"}, "series": ["Guests on Zr's site in Pb2ZrTiO6 (R3m)", "Sc on Zr's site in different crystals"], "results": {"r²SCAN": {"method": {"name": "r²SCAN supercell at one k-point, searched from several starting structures in PBEsol, corrected for its size, and set against HSE06's band edges", "program": "VASP 6.6.1 for the supercells and the alignment of the band edges, and our DFT code for the host's permittivities, gap in HSE06 and competing phases, with our own scripts for the search, the relaxations and the size correction", "known_error": "As it's run here, 23 levels of single acceptors were 0.20 eV from measured ones on average, or 48% of their mean depth, and mostly too deep. It gave no value for 1 more, which may be the harder ones. The tests of the method as it's run here weren't blind: the calculation, and our rules for which values count, were refined after results on those cases had been seen, though nothing was fitted to them. With earlier builds and no larger supercell, a blind test missed our pass mark on 15 acceptors, whose depths were 0.20 eV from measured ones on average (75% of the mean depth), and mostly too large. Formation energies were checked only for 8 interstitial 3d metals in Si, and were 0.43 eV (16%) from measured ones on average, and mostly too low.", "formation_energies": "They are VASP's, and aren't shifted to our DFT code's, since no repeat in that code gave one. Only one of the host's elements is set by our DFT code's formation energy of the host. VASP's PAW files here are lighter, and on 247 binary compounds such files' formation energies differed from our DFT code's by 2% on average, but by up to 0.6 eV an ion in oxides."}, "values": {"stable_charges": null, "transition_levels": null, "formation_energy_with_fermi_level_at_valence_band_top_eV": null, "formation_energy_with_fermi_level_in_mid_gap_eV": null}}, "HSE06": {"method": {"name": "HSE06 supercell at one k-point, with the atoms relaxed from where r²SCAN left them after a search in PBEsol, and also from where the other hybrid did, and corrected for its size", "program": "Our DFT code, after the semilocal runs in VASP 6.6.1, with our own scripts for the search, the relaxations and the size correction", "known_error": "As it's run here, 22 levels of single acceptors were 0.12 eV from measured ones on average, or 29% of their mean depth. It gave no value for 2 more, which may be the harder ones. The tests of the method as it's run here weren't blind: the calculation, and our rules for which values count, were refined after results on those cases had been seen, though nothing was fitted to them."}, "values": {"stable_charges": null, "transition_levels": null}}, "DD-RSH-CAM": {"method": {"name": "DD-RSH-CAM supercell at one k-point, with the atoms relaxed from where r²SCAN left them after a search in PBEsol, and also from where the other hybrid did, and corrected for its size", "program": "Our DFT code, after the semilocal runs in VASP 6.6.1, with our own scripts for the search, the relaxations and the size correction", "known_error": "As it's run here, 20 levels of single acceptors were 0.53 eV from measured ones on average, or 122% of their mean depth, and mostly too deep. We count that as a miss. It gave no value for 4 more, which may be the harder ones. The tests of the method as it's run here weren't blind: the calculation, and our rules for which values count, were refined after results on those cases had been seen, though nothing was fitted to them."}, "values": {"stable_charges": null, "transition_levels": null}}}, "agreement": "No functional gave this defect settled charges or levels, so there are none to compare.", "explaining_quantities": {"about": "These are for the first supercell, and the charges that came out stable, except those whose energy is only an estimate. Each functional relaxes from the last one's structure, and stops once it's predicted to gain under 8 meV more (16 in r²SCAN, after its first step), so distances may be a few hundredths of an Å off its own minimum, or still the last one's. One k-point can split bonds that should be equal, by as much as 6% for a soft centre in a narrow gap, and so a splitting of that size doesn't show a real distortion. A guest's move off its site may be false too. Orbitals are Kohn–Sham ones at the supercell's one k-point, which misses the band edges, and count from that functional's own valence-band top with no correction for the cell's charge, so they aren't transition levels. The nearest atoms needn't all be bonded.", "host_band_edges_on_r²SCAN's_structure_with_the_mean_potentials_aligned": {"r²SCAN": {"valence_band_top_eV": 0.0, "conduction_band_bottom_eV": 2.99}, "HSE06": {"valence_band_top_eV": -0.43, "conduction_band_bottom_eV": 3.45}}, "r²SCAN": {"moments_and_shares": "within VASP's atomic spheres", "nearest_atoms_of_the_replaced_atom_Å": {"O": [2.02, 2.02, 2.02, 2.19, 2.19, 2.2]}, "by_charge": {"+1": {"is_settled": false, "nearest_atoms_Å": {"O": [2.0, 2.02, 2.06, 2.07, 2.17, 2.23]}, "guest_off_its_site_Å": 0.36, "largest_move_of_a_host_atom_Å": 1.58, "the_cell's_moment_μB": 0, "highest_filled_orbital": {"eV": 0.07, "percent_on_the_guest": 0}, "lowest_empty_orbital": {"eV": 3.1, "percent_on_the_guest": 1}}, "-1": {"is_settled": false, "nearest_atoms_Å": {"O": [2.03, 2.05, 2.06, 2.14, 2.19, 2.27]}, "guest_off_its_site_Å": 0.1, "largest_move_of_a_host_atom_Å": 0.37, "the_cell's_moment_μB": 0, "highest_filled_orbital": {"eV": -0.22, "percent_on_the_guest": 0}, "lowest_empty_orbital": {"eV": 3.09, "percent_on_the_guest": 1}}}}, "HSE06": {"moments_and_shares": "Hirshfeld's and Voronoi's, in our DFT code", "nearest_atoms_of_the_replaced_atom_Å": {"O": [2.0, 2.01, 2.01, 2.21, 2.21, 2.22]}, "by_charge": {"+3": {"is_settled": false, "nearest_atoms_Å": {"O": [1.99, 2.05, 2.11, 2.13, 2.15, 2.22]}, "guest_off_its_site_Å": 0.34, "largest_move_of_a_host_atom_Å": 1.72, "the_cell's_moment_μB": 0, "highest_filled_orbital": {"eV": -0.23, "percent_on_the_guest": 0}, "lowest_empty_orbital": {"eV": 1.76, "percent_on_the_guest": 1}}, "-1": {"is_settled": false, "nearest_atoms_Å": {"O": [2.02, 2.04, 2.04, 2.16, 2.21, 2.29]}, "guest_off_its_site_Å": 0.1, "largest_move_of_a_host_atom_Å": 0.4, "the_cell's_moment_μB": 0, "highest_filled_orbital": {"eV": -0.24, "percent_on_the_guest": 0}, "lowest_empty_orbital": {"eV": 4.09, "percent_on_the_guest": 1}}}}, "DD-RSH-CAM": {"moments_and_shares": "Hirshfeld's and Voronoi's, in our DFT code", "nearest_atoms_of_the_replaced_atom_Å": {"O": [2.0, 2.0, 2.01, 2.22, 2.22, 2.23]}, "by_charge": {"+3": {"is_settled": false, "nearest_atoms_Å": {"O": [1.99, 2.04, 2.12, 2.13, 2.17, 2.21]}, "guest_off_its_site_Å": 0.37, "largest_move_of_a_host_atom_Å": 1.71, "the_cell's_moment_μB": 0, "highest_filled_orbital": {"eV": -0.23, "percent_on_the_guest": 0}, "lowest_empty_orbital": {"eV": 2.4, "percent_on_the_guest": 1}}, "+2": {"is_settled": false, "nearest_atoms_Å": {"O": [1.95, 1.98, 2.08, 2.12, 2.19, 2.21]}, "guest_off_its_site_Å": 0.47, "largest_move_of_a_host_atom_Å": 1.68, "the_cell's_moment_μB": 1, "moment_on_the_guest_μB": 0.0, "highest_filled_orbital": {"eV": -0.19, "percent_on_the_guest": 0}, "lowest_empty_orbital": {"eV": 2.59, "percent_on_the_guest": 1}}, "-1": {"is_settled": false, "nearest_atoms_Å": {"O": [2.02, 2.04, 2.04, 2.16, 2.21, 2.31]}, "guest_off_its_site_Å": 0.11, "largest_move_of_a_host_atom_Å": 0.4, "the_cell's_moment_μB": 0, "highest_filled_orbital": {"eV": -0.23, "percent_on_the_guest": 0}, "lowest_empty_orbital": {"eV": 4.75, "percent_on_the_guest": 1}}}}}, "structure": {"host": {"relaxed_in": "r²SCAN", "relaxed_by": "our DFT code", "cell": {"a": 5.734, "c": 14.243}, "sites": [["Pb", "3a", 0, 0, 0], ["Pb", "3a", 0, 0, 0.4975], ["Zr", "3a", 0, 0, 0.7297], ["Ti", "3a", 0, 0, 0.2297], ["O", "9b", 0.1667, 0.8333, 0.2936], ["O", "9b", 0.1768, 0.8232, 0.7988]], "starting_structure": "a calculated one from the Materials Project"}, "defect_in_r²SCAN": {"supercell_vectors_Å": [[5.734, -6.621, -4.748], [-2.867, 8.276, -4.748], [5.734, 6.621, 4.748]], "the_16_nearest_atoms_from_the_guest_by_charge_Å": {"+1, not settled": [["O", -1.24, 0.98, -1.23], ["O", 0.48, -1.66, -1.05], ["O", 1.08, 0.6, 1.64], ["O", -1.4, -0.83, 1.28], ["O", 0.18, 1.74, 1.28], ["O", 1.68, 0.92, -1.13], ["Pb", -2.8, -1.57, -0.62], ["Pb", 0.52, 0.23, -3.23], ["Pb", 0.5, 3.26, -0.77], ["Pb", 3.07, -1.51, -0.91], ["Pb", -2.67, 1.86, 1.64], ["Pb", 0.3, -3.35, 1.58], ["Ti", -2.64, 1.75, -2.14], ["Ti", 0.24, -3.21, -2.11], ["Pb", 0.35, 0.09, 3.96], ["Ti", -2.57, -1.53, 2.64]], "-1, not settled": [["O", -1.48, -0.91, 1.05], ["O", 1.59, -0.82, 1.01], ["O", 0.24, 1.77, 1.02], ["O", -1.31, 0.89, -1.44], ["O", 0.18, -1.65, -1.42], ["O", 1.59, 0.82, -1.4], ["Pb", 0.2, 0.05, -3.26], ["Pb", 2.73, -1.61, -0.93], ["Pb", 2.66, 1.49, 1.34], ["Pb", 0.17, 3.24, -0.88], ["Pb", -2.85, -1.62, -0.89], ["Pb", 0.21, -3.23, 1.42], ["Pb", -2.93, 1.72, 1.42], ["Pb", 0.14, 0.02, 3.84], ["Ti", -2.72, -1.62, 2.37], ["Ti", -2.74, 1.68, -2.37]]}}}, "notes": {"on all the methods": ["Charges from +3 to −1 were calculated, in a supercell of 60 atoms whose images lie 10.0 Å apart. There, at one mean-value k-point, away from Γ, VASP relaxed 29 defect structures with PBEsol, and then, with r²SCAN, the best at each charge that the defect held. A relaxation stops, often at its first step in the second functional, once it is predicted to gain under 4 meV more in the first or 8 meV in the second (16 after its first step), and that gain is counted. One that runs out of steps may have up to 50 meV left. The size correction (after Kumagai and Oba) uses a static permittivity of 30 to 177 by axis.", "Only the nearest neighbours are listed, so longer bonds may be left out.", "Every value leaves out spin–orbit coupling, which in r²SCAN narrows the host's gap by 0.03 eV (1%).", "The host was relaxed with its symmetry kept. On a coarser k-mesh that both codes took, VASP's gap with the supercell's PAW files differs from our DFT code's in HSE06 by −0.056 eV (−1.4%), and in DD-RSH-CAM by +0.013 eV (+0.3%). The conduction-band bottom is set by our DFT code's gap, so depths below it from VASP's cells would change by as much against VASP's own.", "DD-RSH-CAM's share of exact exchange comes from the electronic permittivity in r²SCAN, and wasn't made self-consistent. Fitted to the screening in the random-phase approximation on r²SCAN's bands, its inverse range is 1.40 Å⁻¹.", "The search can miss a lower structure. In the quickest 59 settled defects of a random sample, twelve further random starting structures at each charge that they held lowered the least energy at some Fermi level by over 0.1 eV in 8, in r²SCAN's first supercell, and by up to 1.3 eV (26% of that gap). This record's search had no such random structures.", "To scale any error here, 0.1 eV is 2.6% of this crystal's gap in HSE06. The tests and other runs of ours that the methods' notes cite mostly used earlier builds of the programs."], "on r²SCAN": ["The band edges are HSE06's, by our DFT code, 3.9 eV apart, with the top placed by VASP. Aligned by the mean electrostatic potential, HSE06's valence-band top lies 0.43 eV below r²SCAN's, and its conduction-band bottom 0.46 eV above r²SCAN's, whose gap is 2.99 eV with the supercell's settings. Unless it is said below, a deep level stays put while those edges move, so its depth changes by that edge's shift.", "The defect's levels aren't settled, since at a charge of +3 a rearrangement reached the far half of the cell. Started from the same rearrangement, the perfect supercell gains nothing that matters in PBEsol, so the rearrangement is the defect's own, and reaches too far for this cell.", "The study goes on without counting those runs of the defect, so none of the numbers below is settled. As the Fermi level rises through the gap, the defect's charge goes from +1 to −1. (+1/−1) lies 0.28 eV above the valence-band top and 3.60 eV below the conduction-band bottom. It takes more than one electron at once (negative U), and there the charge 0 lies 0.16 eV higher with its hole self-trapped (and its self-interaction taken out). A missing state could only deepen the acceptor level.", "At a charge of −1, it has 6 O at 2.03 to 2.27 Å, where Zr had 6 O at 2.01 to 2.21 Å. At a charge of +1, it has 6 O at 2.00 to 2.23 Å, where Zr had 6 O at 2.01 to 2.21 Å, and lies 0.4 Å off the site, and one O atom has moved 1.6 Å off its site, and two O have formed a bond of 1.50 Å.", "Formation energy, not settled: −0.33 eV with the Fermi level in mid-gap (1.04 eV at the valence-band top and −2.27 eV at the conduction-band bottom), under the conditions of growth that favour the defect most, with chemical potentials, counted from the elements at 0 K, of −8.01 eV for Sc and −9.04 eV for Zr, in equilibrium with O₂ gas at 1000 K and 1 bar, solid ZrO₂ from the Materials Project and solid Sc₂O₃ from the Materials Project. Where the energy is below zero, the defect would form until it had moved the Fermi level. These energies put the crystal 31 meV per atom above its competing phases of other formulas, so it is taken as level with them, which narrows the chemical potentials' range or fixes them.", "At a charge of +3 at least one starting structure didn't settle, or moved atoms too far out for this cell, and is left out. Where Sc has a partly filled d or f shell, its levels are less sure, since r²SCAN misplaces such a shell.", "These further numbers aren't settled. A state at a charge of +3 isn't counted, since a rearrangement reached the far half of the cell. If it is counted, then by r²SCAN's own states, at +3, +2, +1, 0 and −1, without the trapped one, (+3/−1) lies 0.59 eV above the valence-band top. The distortion that traps the hole costs 0.74 eV, so that its light would peak at 3.01 eV.", "The chemical potentials rest on energies at 0 K in r²SCAN, by our DFT code, of the elements, the host and any competing phases, each relaxed within its symmetry and searched for lower magnetic states in small cells. Those phases were picked from lists of known and predicted crystals by earlier calculations and learned potentials' estimates, so one may have been missed. Unmeasured cells that seem to be only the host with a little of the guest weren't counted.", "This Sc has no valence electron left to give once the defect's charge is −1, so at +1 the further holes are on the host's atoms."], "on HSE06": ["The defect's levels aren't settled, since at a charge of +3 a rearrangement reached the far half of the cell. Started from the same rearrangement, the perfect supercell gains nothing that matters in PBEsol, so the rearrangement is the defect's own, and reaches too far for this cell. The study goes on without counting those runs of the defect, so none of the numbers below is settled.", "Our DFT code then relaxed the perfect cell and nine of the defect's structures in HSE06, on the same lattice. The perfect cell's atoms moved by up to 0.04 Å, which gained 0.07 eV, and the defect's structures were given the same moves beforehand. The valence-band top and the gap of 3.92 eV are HSE06's by our DFT code for the crystal's own cell, whose atoms were relaxed likewise, but on a k-mesh and with its symmetry kept. That widened the gap by 0.04 eV.", "At each structure's end our DFT code searched for a lower electronic state, with the net spin free. The atoms were held in that search, so it can miss a state that is lower only once they have moved. For the states that count it found none more than 0.03 eV lower.", "At a charge of +3 the defect was also relaxed from the structure and spin that it has in DD-RSH-CAM, which gave no clearly lower state that it holds tightly. At a charge of 0 the defect was also relaxed from the structure and spin that it has in DD-RSH-CAM, which gave the state that counts, whose gain on relaxing is from there.", "As the Fermi level rises through the gap, the defect's charge goes from +3 to −1. (+3/−1) lies 0.48 eV above the valence-band top and 3.44 eV below the conduction-band bottom. It takes more than one electron at once (negative U), and there the charge +2 lies 0.04 eV higher, +1 lies 0.18 eV higher and 0 lies 0.43 eV higher.", "Counting from the valence-band top, the study from r²SCAN's energies, in HSE06's gap of 3.88 eV on r²SCAN's structure, has (+1/−1) at 0.28 eV.", "At a charge of −1, it has 6 O at 2.02 to 2.29 Å, where Zr had 6 O at 2.00 to 2.23 Å. At a charge of +3, it has 6 O at 1.99 to 2.22 Å, where Zr had 6 O at 2.00 to 2.23 Å, and lies 0.3 Å off the site, and one O atom has moved 1.7 Å off its site, and two O have formed a bond of 1.40 Å.", "The defect's own relaxation in HSE06 gained 0.18 eV at +3, 0.27 eV at +2, 0.07 eV at +1, 0.02 eV at 0 and 0.03 eV at −1.", "At a charge of +3 at least one starting structure didn't settle, or moved atoms too far out for this cell, and is left out. Where Sc has a partly filled d or f shell, its levels are less sure, since its starting structures and spins come from semilocal functionals, and a hybrid too can misplace such a shell.", "These further numbers aren't settled. Another state at a charge of +3 isn't counted, since a rearrangement reached the far half of the cell before the hybrid's own relaxation. If it is counted, then by HSE06's own states, at +3, +2, +1, 0 and −1, (+3/−1) lies 0.51 eV above the valence-band top.", "This Sc has no valence electron left to give once the defect's charge is −1, so at +3 the further holes are on the host's atoms."], "on DD-RSH-CAM": ["The defect's levels aren't settled, since at a charge of +3 a rearrangement reached the far half of the cell. Started from the same rearrangement, the perfect supercell gains nothing that matters in PBEsol, so the rearrangement is the defect's own, and reaches too far for this cell. The study goes on without counting those runs of the defect, so none of the numbers below is settled.", "Our DFT code then relaxed the perfect cell and eight of the defect's structures in DD-RSH-CAM, on the same lattice. The perfect cell's atoms moved by up to 0.06 Å, which gained 0.17 eV, and the defect's structures were given the same moves beforehand. The valence-band top and the gap of 4.42 eV are DD-RSH-CAM's by our DFT code for the crystal's own cell, whose atoms were relaxed likewise, but on a k-mesh and with its symmetry kept. That widened the gap by 0.05 eV. DD-RSH-CAM's share of exact exchange falls from 100% at short range to 16% at long range, which is the inverse of the crystal's electronic permittivity, and is half way between at 0.3 Å. Where a band edge is made of d levels whose shell isn't full, DD-RSH-CAM's gap can be far too wide: by 1 to 3 eV in the monoxides from MnO to NiO (Liu et al., 2020, J. Phys.: Condens. Matter 32, 015502). In our tests it is 0.7 eV too wide in TiO₂, whose shell is empty, and in LiCoO₂, whose cobalt has no moment, it is 6.5 eV where HSE06 gives 4.2.", "At each structure's end our DFT code searched for a lower electronic state, with the net spin free. The atoms were held in that search, so it can miss a state that is lower only once they have moved. For the states that count it found none more than 0.03 eV lower.", "At a charge of +3 the defect was also relaxed from the structure and spin that it has in HSE06, which gave no clearly lower state that it holds tightly.", "As the Fermi level rises through the gap, the defect's charge goes from +3 to +2, then −1. (+3/+2) lies 0.73 eV above the valence-band top and 3.69 eV below the conduction-band bottom. (+2/−1) lies 0.78 eV above the valence-band top and 3.64 eV below the conduction-band bottom. It takes more than one electron at once (negative U), and there the charge +1 lies 0.22 eV higher and 0 lies 0.44 eV higher.", "Counting from the valence-band top, the study from r²SCAN's energies, in HSE06's gap of 3.9 eV, has (+1/−1) at 0.28 eV. That puts (+1/−1) 3.60 eV below HSE06's conduction-band bottom.", "At a charge of −1, it has 6 O at 2.02 to 2.31 Å, where Zr had 6 O at 1.99 to 2.24 Å. At a charge of +2, with one unpaired electron and 86% of the atoms' spin on two O, it has 6 O at 1.95 to 2.21 Å, where Zr had 6 O at 1.99 to 2.24 Å, and lies 0.5 Å off the site, and one O atom has moved 1.7 Å off its site, and two O have formed a bond of 1.30 Å. At a charge of +3, it has 6 O at 1.99 to 2.21 Å, where Zr had 6 O at 1.99 to 2.24 Å, and lies 0.4 Å off the site, and one O atom has moved 1.7 Å off its site, and two O have formed a bond of 1.41 Å.", "The defect's own relaxation in DD-RSH-CAM gained 0.40 eV at +3, 0.49 eV at +2, 0.15 eV at +1, 0.25 eV at 0 and 0.06 eV at −1.", "At a charge of 0 the defect can capture an electron from the conduction-band bottom, which frees 4.08 eV. Its luminescence isn't settled, since its levels aren't, so these numbers are only for information. The atoms then move, by 5.3 amu^½ Å in mass-weighted distance, and give 0.96 eV to phonons, so the emission peaks at 3.12 eV. Of that relaxation, 0.29 eV is the correction for the cell's size, mostly for the ions' polarisation beyond it. The motion and its forces are only those within the cell. By the forces that set off that motion, the phonons' mean energy is 50 meV, and so the Huang–Rhys factor is 19. That makes the band 0.52 eV wide at half its height in the cold, and 0.60 eV at 300 K. The two states' parabolas cross 2.5 eV up, which is the classical barrier to capture without light. Any error in DD-RSH-CAM's gap passes into these energies. This capture is at the level (0/−1), 0.34 eV above the valence-band top and 4.08 eV below the conduction-band bottom. That isn't among the levels above, since the state at a charge of 0 misses being stable by 0.44 eV where it comes nearest. In that state, with one unpaired electron and 47% of the atoms' spin on one Pb and one O, it has 6 O at 2.00 to 2.33 Å, where Zr had 6 O at 1.99 to 2.24 Å.", "At a charge of +3 at least one starting structure didn't settle, or moved atoms too far out for this cell, and is left out. Where Sc has a partly filled d or f shell, its levels are less sure, since its starting structures and spins come from semilocal functionals, and a hybrid too can misplace such a shell.", "These further numbers aren't settled. Another state at a charge of +3 isn't counted, since a rearrangement reached the far half of the cell before the hybrid's own relaxation. If it is counted, then by DD-RSH-CAM's own states, at +3, +2, +1, 0 and −1, the uncounted state at a charge of +3 misses being stable by 0.30 eV.", "This Sc has no valence electron left to give once the defect's charge is −1, so at +3 the further holes are on the host's atoms."]}, "run_times": ["HSE06 single point, with a search for lower states, in our DFT code (60 atoms): 232 s on 8 vCPUs (AMD EPYC).", "HSE06 relaxation, with a search for lower states, in our DFT code, 10 runs (60 atoms): 218 to 2,773 s each on 8 vCPUs (AMD EPYC, Intel Xeon).", "HSE06 band edges of the host in our DFT code (10 atoms): 26 s on 16 vCPUs (AMD EPYC).", "HSE06 relaxation of the host's own cell in our DFT code (10 atoms): 149 s on 8 vCPUs (Intel Xeon).", "HSE06 band edges of the host in our DFT code (10 atoms): 80 s on 8 vCPUs (Intel Xeon).", "DD-RSH-CAM single point, with a search for lower states, in our DFT code, 2 runs (60 atoms): 296 to 562 s each on 8 vCPUs (AMD EPYC, Intel Xeon).", "DD-RSH-CAM relaxation, with a search for lower states, in our DFT code, 10 runs (60 atoms): 348 to 10,441 s each on 8 vCPUs (AMD EPYC, Intel Xeon).", "DD-RSH-CAM band edges of the host in our DFT code (10 atoms): 46 s on 16 vCPUs (AMD EPYC).", "DD-RSH-CAM relaxation of the host's own cell in our DFT code (10 atoms): 126 s on 8 vCPUs (AMD EPYC).", "DD-RSH-CAM band edges of the host in our DFT code (10 atoms): 94 s on 8 vCPUs (AMD EPYC)."]}